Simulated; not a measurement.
{"formula": "BaAu5Si2", "space_group": "Pnma", "property": "orbital make-up of the electronic states", "method": {"name": "r²SCAN, with Löwdin's projections of the states", "program": "our DFT code", "known_error": "In our tests on 61 crystals, our DFT code and VASP agreed within 0.05 eV on a centre and 1 point on a share nine times in ten, but another choice of orbitals often changes a share by 10 to 60% of itself, and typically moves a centre by 0.1 eV, or by 0.3 for an early metal's d and 0.7 for a metal's p."}, "notes": ["Our DFT code projects the states on free atoms' orbitals, made orthogonal by Löwdin's method, and our own script averages over energy, so counts and shares are approximate.", "A shell's centre is the mean energy of the middle 80% of its filled states, over all its element's atoms, and its marks are the means around their 10% and 90% points. Its count includes its share of the bonds, so a formally empty shell has one too.", "Energies are from the Fermi level, and states are counted down to −12 eV, or −17 for Ba 5p and Si 3p. A shell may have gaps between its marks, so its centre is a mean and needn't be a level. Weight in a distant band can pull a mark far out, and the centre too.", "Densities of states are of both spins, and are converged to about 5%, except beside narrow peaks and in dips. Those at the Fermi level are averaged over about 0.1 eV, so beside a steep edge they take in its tail.", "The empty d shell of Ba is projected on for the shares, and not for the counts.", "The d shell of Ba is wide enough to take in part of the neighbours' states, so its weight at the Fermi level can be too high.", "These states are calculated without spin–orbit coupling, which would split Au 5d and Ba 5p."], "caution": "Some of these results are doubtful; see the notes after them.", "values": {"filled_shells": {"Ba 5p": {"electrons_per_atom": 6.0, "centre_eV": -13.85, "lower_mark_eV": -13.9, "upper_mark_eV": -13.4}, "Au 5d": {"electrons_per_atom": 9.7, "centre_eV": -4.99, "lower_mark_eV": -6.6, "upper_mark_eV": -3.4}, "Si 3p": {"electrons_per_atom": 3.2, "centre_eV": -4.02, "lower_mark_eV": -7.5, "upper_mark_eV": -0.8}}, "states_at_the_fermi_level_per_eV_per_atom": 0.28, "mean_states_per_eV_per_atom_in_ranges_from_the_fermi_level": {"−1.5 to 0 eV": 0.31, "−0.3 to 0 eV": 0.24, "0 to 0.3 eV": 0.3, "0 to 1.5 eV": 0.31}, "shares_at_the_fermi_level_percent": {"Si 3p": 28, "Ba 5d": 17, "Au 5d": 13, "the rest": 42}, "states_at_the_fermi_level_per_eV_per_atom_of_its_element": {"Ba 5d": 0.39, "Au 5d": 0.059, "Si 3p": 0.31}}, "structure": {"cell": {"a": 8.974, "b": 6.929, "c": 10.781}, "sites": [["Ba", "4c", 0.2076, 0.25, 0.1007], ["Au", "4c", 0.3395, 0.25, 0.6579], ["Au", "8d", 0.0808, 0.0451, 0.3898], ["Au", "8d", 0.1108, 0.0374, 0.8243], ["Si", "4c", 0.064, 0.25, 0.6276], ["Si", "4c", 0.3112, 0.25, 0.4345]], "relaxed_in": "r²SCAN", "starting_structure": "a calculated one from the Materials Cloud three-dimensional crystals database, as copied in the data set Massive Atomic Diversity"}, "ground_state": {"method": "r²SCAN", "program": "our DFT code", "energy_above_hull_meV_per_atom": 0, "magnetic_order": "none"}, "notes_on_the_results": {"notes": ["Within 1.5 eV of the Fermi level the density of states, per eV and atom and averaged over about 0.1 eV, is highest (0.43) at +1.35 eV. Within 1.5 eV of the Fermi level it is lowest (0.18) at −0.30 eV.", "The rest of the states lies in shells that aren't named, such as most elements' outer s, or in no orbital, as between the atoms. At the Fermi level it is so large that the named shells are a poor description. Most metals' empty p shells aren't projected on, so their neighbours' counts and shares take in part of that weight."]}, "run_times": {"this_property": ["Our DFT code, r²SCAN single point with density of states, 2 runs (32 atoms, 80 k-points, 480-point k-mesh for the density of states): 3.7 to 4.8 min each on 16 vCPUs (AMD EPYC).", "Of these, the runs added for the analysis of the shells (methods run: r²SCAN) used 77 vCPU-minutes.", "Of these, the runs added for the analysis of the Fermi level (methods run: r²SCAN) used 59 vCPU-minutes.", "A calculation may also rest on runs that weren't added for it."]}}